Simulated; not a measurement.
{"material": "amorphous SiO₂/largely crystalline HfO₂ with an oxide layer of 75% La and 25% B", "family": "dipole layers between amorphous silica and largely crystalline hafnia", "design": {"dopant": "B", "codopant": "La", "share": 75}, "added_cations_1e14_per_cm2": {"B": 1.81, "La": 5.44}, "method": "Learned potentials made this structure. NEP89 quenched the two films, and PET-MAD relaxed them, and then, with every mass set to 25 u, melted the middle of the stack at 5000 K, held it at 3200 K for 4.5 ps, cooled it to 1400 K in 9 ps and then to 100 K, and relaxed it. r²SCAN at 500 eV (PAW, Γ point, dipole correction) then relaxed it for up to 12 steps, towards 0.12 eV/Å. Atoms tagged 0 stayed where the potentials put them, and those tagged 2 moved as one body. The undoped stacks' and crystalline oxides' values were calculated beforehand in the DFT code, with the same PAW files. A threshold shift is the vacuum step of a blank, which is the same stack with a layer of HfO₂, less this stack's.", "check_against_measurements": "This method missed its check: for six elements, differences between mean shifts were 0.32 V off, where 0.25 was allowed and predicting no change gives 0.44. That supports a large change's direction, and not its size. The other quantities are unchecked.", "limits": "There is no silicon channel, gate metal or fixed charge, and the layer was put at the interface by hand. The potentials have no explicit long-range electrostatics. PET-MAD's energies favour large dipoles more than r²SCAN's do, so it probably exaggerates differences between layers. The slab's free faces can set its gap. The melt's height is fixed by an assumed volume for each oxide, which the added thickness mostly repeats.", "note": "This is one small glass. Its step scatters from glass to glass by 0.6 to 1.2 V, depending on the layer, so only the mean of many is a prediction. A state's shares are as the DFT code divides it among the atoms, and another division would give other shares.", "zero_of_the_shifts": "The blank only adds HfO₂ to HfO₂, which should shift nothing, yet its vacuum step lies 0.26 ± 0.05 V from that of the stack with no layer, for an unknown cause. So the zero of these shifts is unsure by about that much, and those from the blank were mostly more negative than the measured ones.", "threshold_shift_of_all_cells_V": {"mean": -0.609, "standard_error": 0.068, "cells": 127, "mean_from_the_stack_with_no_layer": -0.345}, "r2SCAN": {"vacuum_step_hafnia_less_silica_eV": -1.175, "slab_gap_eV": 4.382, "highest_filled_state_shares": {"O": 0.95, "Si": 0.02, "Hf": 0.01, "La": 0.02, "B": 0.0}, "lowest_empty_state_shares": {"O": 0.46, "Si": 0.0, "Hf": 0.45, "La": 0.09, "B": 0.0}, "threshold_shift_V": 0.148, "largest_force_left_eV_per_angstrom": 0.066, "dopants": {"B": {"effective_coordination_number": 2.99, "oxygen_bond_angstrom": 1.366, "share_of_its_oxygens_on_Si": 0.17, "share_of_its_oxygens_on_Hf": 0.67}, "La": {"effective_coordination_number": 6.31, "oxygen_bond_angstrom": 2.482, "share_of_its_oxygens_on_Si": 0.36, "share_of_its_oxygens_on_Hf": 0.64}}, "Si_O_Si_bridges": 43, "oxygens_on_one_Si": 10, "O_O_bonds": 0}, "structure_from_the_learned_potentials": {"cell_angstrom": [10.5, 10.5, 29.0], "elements": "O Si O Si O O O O O O Si O Si O O O O Si O Si O O O Si O O Si O O O O Si Si Si O O Si O Si O O O O O O O Si Si Si O Si O Si Si O Si O O O O Si O Si Si O O O O O O Si O O Hf O O O O O O O Hf O O Hf O O Hf Hf Hf Hf O O O O O Hf O O O O O Hf O Hf Hf Hf O Hf O Hf Hf O O O Hf O Hf Hf O O O O Hf O O O O O O Hf O O Hf O O Hf O O Hf Hf O O O La O O B La O O La La B O O O O O La O O La O", "tags": "10001100010110110101101110011001111100011100111000100111100001000000010011211212221112221112221121211221212112211211211221221222211222112112221111111111111111111111", "positions_angstrom": [[0.857, 3.603, 9.768], [8.499, 0.38, 6.343], [6.005, 5.307, 7.935], [9.253, 5.872, 6.878], [6.626, 2.472, 11.866], [7.072, 3.65, 9.617], [2.183, 1.842, 8.124], [8.112, 10.235, 7.786], [0.698, 2.908, 6.204], [6.361, 9.01, 9.379], [9.8, 2.844, 7.051], [9.432, 5.139, 10.525], [1.01, 2.064, 9.234], [5.594, 0.103, 7.317], [3.024, 6.112, 11.165], [8.997, 2.504, 10.736], [1.512, 9.627, 7.792], [5.76, 8.875, 13.444], [10.091, 1.973, 8.387], [9.481, 6.645, 9.808], [4.556, 4.383, 9.839], [7.318, 10.379, 5.331], [6.857, 1.044, 9.645], [4.551, 5.55, 11.005], [0.358, 3.141, 12.229], [7.854, 5.862, 6.046], [1.434, 7.113, 6.029], [0.225, 0.359, 13.031], [2.755, 8.296, 9.763], [1.994, 0.681, 5.763], [9.397, 4.352, 7.417], [1.988, 7.431, 10.937], [0.968, 1.555, 12.231], [10.126, 3.7, 10.847], [7.757, 4.543, 15.966], [6.655, 8.767, 12.048], [5.011, 2.874, 6.128], [5.503, 6.865, 5.828], [4.252, 7.87, 5.836], [8.255, 7.466, 10.502], [1.854, 8.217, 12.317], [1.145, 1.183, 10.594], [9.069, 6.907, 8.142], [4.816, 9.271, 5.12], [0.484, 7.122, 10.267], [4.733, 10.108, 13.426], [6.249, 3.653, 12.914], [2.5, 8.381, 8.184], [2.096, 2.129, 6.519], [8.59, 2.023, 6.321], [6.703, 7.987, 10.613], [5.71, 4.23, 5.547], [5.738, 3.947, 8.812], [8.444, 5.116, 14.603], [7.576, 4.476, 13.346], [7.424, 2.324, 10.457], [8.267, 6.72, 14.543], [1.685, 7.072, 7.648], [0.053, 6.23, 5.91], [9.991, 10.393, 6.037], [1.025, 9.971, 6.262], [5.028, 4.664, 12.357], [6.66, 10.376, 8.499], [6.28, 5.552, 6.334], [3.852, 8.416, 7.303], [5.303, 1.534, 5.246], [3.381, 3.003, 6.094], [5.571, 2.79, 7.673], [1.128, 8.597, 5.434], [2.426, 1.649, 12.988], [5.718, 0.02, 5.694], [2.946, 6.941, 5.343], [1.06, 2.705, 19.636], [8.231, 9.409, 18.417], [6.35, 9.278, 22.06], [8.02, 2.684, 19.719], [8.63, 0.844, 15.283], [6.347, 4.032, 22.062], [2.766, 0.691, 17.968], [8.1, 3.706, 23.872], [8.1, 8.957, 23.873], [4.598, 5.146, 22.355], [0.934, 10.354, 15.918], [1.114, 0.211, 20.251], [9.914, 1.576, 19.663], [9.848, 9.28, 22.057], [1.106, 1.263, 23.82], [8.098, 10.394, 22.347], [10.204, 1.423, 16.238], [2.631, 1.565, 19.836], [8.082, 4.026, 18.012], [9.852, 1.305, 21.866], [4.6, 1.263, 23.819], [2.846, 4.033, 22.062], [6.562, 0.127, 17.974], [9.987, 4.709, 14.528], [4.6, 10.393, 22.348], [4.665, 0.199, 20.178], [1.097, 3.703, 23.88], [0.802, 2.892, 15.339], [6.222, 5.273, 18.117], [6.349, 6.556, 21.87], [2.848, 7.809, 23.452], [8.025, 5.549, 20.194], [2.848, 2.556, 23.447], [4.65, 3.948, 17.795], [9.849, 2.559, 23.448], [3.649, 2.489, 16.589], [0.586, 8.878, 17.32], [1.094, 8.956, 23.874], [1.099, 5.144, 22.354], [9.847, 6.355, 19.68], [4.434, 2.614, 19.363], [2.851, 1.31, 21.86], [8.121, 0.067, 20.12], [2.91, 6.399, 19.763], [4.594, 3.704, 23.876], [6.17, 6.485, 19.772], [2.688, 6.415, 16.513], [9.852, 4.028, 22.061], [8.092, 1.266, 23.817], [1.098, 5.603, 20.257], [1.105, 6.516, 23.824], [1.098, 10.396, 22.347], [6.876, 7.938, 18.53], [2.853, 6.559, 21.868], [2.847, 9.284, 22.065], [9.848, 6.555, 21.87], [8.101, 6.515, 23.825], [2.968, 5.176, 18.141], [6.296, 1.516, 19.546], [6.347, 1.306, 21.861], [4.6, 8.953, 23.873], [6.35, 7.807, 23.452], [2.073, 7.683, 18.324], [9.511, 2.635, 17.678], [9.849, 7.812, 23.449], [4.496, 7.691, 19.818], [9.854, 8.222, 19.054], [6.347, 2.558, 23.445], [8.101, 5.145, 22.352], [4.599, 6.513, 23.829], [9.155, 8.76, 16.622], [6.354, 2.7, 17.643], [2.498, 9.757, 13.908], [4.212, 7.665, 16.592], [9.986, 0.224, 18.075], [0.618, 4.232, 15.092], [6.313, 1.063, 15.524], [6.87, 9.276, 14.641], [4.044, 0.217, 16.066], [4.46, 9.296, 18.238], [6.151, 6.7, 15.795], [3.438, 1.147, 16.85], [9.532, 5.402, 18.031], [4.339, 5.038, 15.958], [5.636, 6.729, 10.676], [5.133, 7.462, 13.864], [1.314, 7.776, 15.815], [9.156, 9.034, 14.317], [1.728, 5.031, 15.235], [5.58, 2.897, 14.177], [3.268, 3.426, 14.316], [4.586, 5.22, 20.232]]}, "structure_after_r2SCAN": {"cell_angstrom": [10.5, 10.5, 29.0], "elements": "O Si O Si O O O O O O Si O Si O O O O Si O Si O O O Si O O Si O O O O Si Si Si O O Si O Si O O O O O O O Si Si Si O Si O Si Si O Si O O O O Si O Si Si O O O O O O Si O O Hf O O O O O O O Hf O O Hf O O Hf Hf Hf Hf O O O O O Hf O O O O O Hf O Hf Hf Hf O Hf O Hf Hf O O O Hf O Hf Hf O O O O Hf O O O O O O Hf O O Hf O O Hf O O Hf Hf O O O La O O B La O O La La B O O O O O La O O La O", "tags": "10001100010110110101101110011001111100011100111000100111100001000000010011211212221112221112221121211221212112211211211221221222211222112112221111111111111111111111", "positions_angstrom": [[0.806, 3.633, 9.728], [8.499, 0.38, 6.343], [6.005, 5.307, 7.935], [9.253, 5.872, 6.878], [6.441, 2.43, 11.837], [7.019, 3.659, 9.68], [2.183, 1.842, 8.124], [8.112, 10.235, 7.786], [0.698, 2.908, 6.204], [6.318, 8.971, 9.251], [9.8, 2.844, 7.051], [9.376, 5.161, 10.481], [1.004, 2.093, 9.212], [5.594, 0.103, 7.317], [2.86, 6.117, 11.017], [8.927, 2.516, 10.756], [1.512, 9.627, 7.792], [5.499, 9.042, 13.125], [10.091, 1.973, 8.387], [9.409, 6.666, 9.788], [4.454, 4.414, 9.69], [7.318, 10.379, 5.331], [6.844, 1.021, 9.658], [4.393, 5.61, 10.821], [0.314, 3.203, 12.169], [7.854, 5.862, 6.046], [1.434, 7.113, 6.029], [-0.048, 0.389, 12.821], [2.713, 8.341, 9.764], [1.994, 0.681, 5.763], [9.397, 4.352, 7.417], [1.879, 7.475, 10.891], [0.812, 1.572, 12.158], [10.056, 3.726, 10.793], [7.229, 4.903, 15.542], [6.552, 8.905, 11.854], [5.011, 2.874, 6.128], [5.503, 6.865, 5.828], [4.252, 7.87, 5.836], [8.155, 7.447, 10.476], [1.729, 8.214, 12.28], [1.107, 1.21, 10.555], [9.069, 6.907, 8.142], [4.816, 9.271, 5.12], [0.384, 7.196, 10.226], [4.554, 10.338, 13.129], [5.979, 3.726, 12.724], [2.5, 8.381, 8.184], [2.096, 2.129, 6.519], [8.59, 2.023, 6.321], [6.612, 7.985, 10.506], [5.71, 4.23, 5.547], [5.738, 3.947, 8.812], [8.02, 5.385, 14.205], [7.286, 4.625, 12.95], [7.353, 2.308, 10.491], [7.844, 6.971, 14.064], [1.685, 7.072, 7.648], [0.053, 6.23, 5.91], [9.991, 10.393, 6.037], [1.025, 9.971, 6.262], [4.767, 4.703, 12.153], [6.66, 10.376, 8.499], [6.28, 5.552, 6.334], [3.852, 8.416, 7.303], [5.303, 1.534, 5.246], [3.381, 3.003, 6.094], [5.571, 2.79, 7.673], [1.128, 8.597, 5.434], [2.213, 1.648, 12.985], [5.718, 0.02, 5.694], [2.946, 6.941, 5.343], [0.466, 3.078, 19.11], [7.665, 9.744, 17.95], [5.76, 9.682, 21.566], [7.478, 3.035, 19.265], [8.25, 1.083, 14.748], [5.757, 4.435, 21.567], [2.251, 1.066, 17.521], [7.51, 4.109, 23.378], [7.509, 9.36, 23.379], [4.007, 5.549, 21.861], [0.519, 10.638, 15.615], [0.534, 0.594, 19.756], [9.342, 1.922, 19.176], [9.258, 9.683, 21.562], [0.516, 1.667, 23.326], [7.508, 10.798, 21.852], [9.743, 1.699, 15.788], [2.053, 1.973, 19.346], [7.539, 4.335, 17.547], [9.261, 1.708, 21.371], [4.01, 1.667, 23.325], [2.256, 4.436, 21.568], [6.022, 0.467, 17.487], [9.543, 4.934, 14.185], [4.01, 10.797, 21.853], [4.103, 0.571, 19.685], [0.506, 4.107, 23.386], [0.41, 3.17, 14.998], [5.683, 5.638, 17.648], [5.759, 6.959, 21.376], [2.258, 8.213, 22.957], [7.438, 5.921, 19.722], [2.258, 2.96, 22.953], [4.112, 4.312, 17.344], [9.259, 2.962, 22.954], [3.079, 2.893, 16.181], [0.027, 9.182, 16.927], [0.504, 9.36, 23.38], [0.508, 5.547, 21.86], [9.261, 6.686, 19.211], [3.848, 3.006, 18.93], [2.261, 1.713, 21.365], [7.535, 0.417, 19.647], [2.334, 6.764, 19.27], [4.004, 4.107, 23.381], [5.597, 6.854, 19.281], [2.15, 6.755, 16.006], [9.262, 4.432, 21.567], [7.501, 1.67, 23.323], [0.526, 5.967, 19.766], [0.515, 6.919, 23.329], [0.507, 10.799, 21.852], [6.27, 8.284, 17.992], [2.263, 6.963, 21.373], [2.257, 9.687, 21.571], [9.258, 6.959, 21.376], [7.51, 6.919, 23.331], [2.427, 5.564, 17.647], [5.727, 1.877, 19.063], [5.757, 1.709, 21.367], [4.01, 9.356, 23.379], [5.759, 8.211, 22.958], [1.561, 8.059, 17.84], [8.921, 2.934, 17.153], [9.259, 8.215, 22.955], [3.923, 8.049, 19.322], [9.27, 8.559, 18.65], [5.756, 2.962, 22.951], [7.51, 5.549, 21.858], [4.009, 6.916, 23.335], [8.615, 9.044, 16.212], [5.792, 3.057, 17.247], [2.326, 9.805, 13.843], [3.549, 8.15, 15.891], [9.391, 0.54, 17.612], [0.203, 4.484, 14.693], [5.907, 1.149, 15.039], [6.498, 9.349, 14.425], [3.578, 0.634, 15.657], [3.9, 9.653, 17.757], [5.725, 7.033, 15.44], [2.927, 1.552, 16.423], [8.978, 5.726, 17.567], [3.857, 5.42, 15.524], [5.509, 6.768, 10.546], [4.766, 7.652, 13.403], [0.643, 8.04, 15.372], [8.864, 9.203, 13.908], [1.294, 5.326, 14.739], [5.235, 3.119, 14.008], [2.883, 3.732, 13.898], [4.014, 5.598, 19.736]]}, "run_times": ["melt and quench of 2 cells with the learned potential PET-MAD, 64 runs (164 atoms): 2,073 to 5,187 s each on 4 vCPUs (AMD EPYC, Intel Xeon).", "r²SCAN relaxation, 127 runs (164 atoms): 141 to 1,256 s each on 16 vCPUs (AMD EPYC, Intel Xeon).", "HSE06 single point, 4 runs (164 atoms): 614 to 1,033 s each on 16 vCPUs (Intel Xeon)."]}